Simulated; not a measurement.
{"formula": "Y2TeSe2", "space_group": "Immm", "property": "doping limits", "method": {"name": "r²SCAN+rVV10 supercells of the charged native defects, at one k-point, corrected for their size, and set against HSE06's band edges", "program": "VASP 6.6.1, with our DFT code for the band edges and the permittivity, and pydefect 0.10.1 for the correction", "known_error": "Where two crystals' limits differed by 0.75 eV or more, the one with the lower value had reached the higher measured carrier density in 26 of 26 p-type pairs, mostly against three oxides, and 36 of 47 n-type ones, and in wide gaps the limits can be too hopeful by 0.7 eV or more."}, "notes": ["The limits are from vacancies of Y, Te and Se; interstitial Y, Te and Se; the antisites Se on Y, Te on Y, Y on Se and Y on Te. Net charges are in brackets, with any spin. With its electrons paired, each is taken at its usual charges, or, if it has none, at growing charges of both signs, up to one that is too great for it, and beyond 4 only as far as its ions' full charges lead. Unpaired electrons are tried where one of those states has a level for them. A listed state needn't be the defect's stable one anywhere in the gap, and at a high charge may include carriers that the host traps beside it. The supercell has 50 atoms, and its images lie 12.0 Å apart. There, at one mean-value k-point, away from Γ, VASP relaxed 81 defect structures with PBEsol, and then, with r²SCAN+rVV10, each defect's best at each charge that it held. A relaxation stops, often at its first step in the second functional, once it is predicted to gain under 4 meV more in the first or 8 meV in the second, and that gain is counted. One that runs out of steps may have up to 50 meV left. The size correction (after Kumagai and Oba) uses a static permittivity of 11.9 to 16.4 by axis.", "A limit is the Fermi level at which the first of these native defects costs nothing, and says nothing of whether a dopant dissolves or is shallow.", "The remaining notes are on the crystal's structure and ground state.", "The gap in r²SCAN+rVV10 is typically 20 to 30% too narrow, by our tests.", "With spin–orbit coupling a gap in r²SCAN+rVV10 is usually too narrow, so it needn't be nearer the real one than the gap without."], "caution": "Some of these results are doubtful; see the notes after them.", "structure": {"cell": {"a": 4.225, "b": 5.631, "c": 13.301}, "sites": [["Y", "4i", 0, 0, 0.1658], ["Te", "2b", 0, 0.5, 0.5], ["Se", "4j", 0.5, 0, 0.3096]], "relaxed_in": "r²SCAN+rVV10", "starting_structure": "a calculated one, made by putting other elements into a structure from the Materials Project or the Crystallography Open Database and relaxing it with the learned potential PET-OMat"}, "values": {"host_band_gap_eV": 2.14, "p_type_limit_above_valence_band_eV": 0.68, "n_type_limit_below_conduction_band_eV": -0.57, "growth_for_these_limits": "the best for each doping"}, "ground_state": {"method": "r²SCAN+rVV10", "program": "our DFT code", "energy_above_hull_meV_per_atom": 14, "magnetic_order": "none"}, "notes_on_the_results": {"notes": ["Aligned by the mean electrostatic potential, HSE06's valence-band top lies 0.25 eV below r²SCAN+rVV10's, and its conduction-band bottom 0.15 eV above r²SCAN+rVV10's, whose gap is 1.74 eV with the supercell's settings. These values leave out spin–orbit coupling, which narrows the ground state's gap by 0.15 eV. The chemical potentials are bounded by the crystal's competing phases, calculated in our DFT code with r²SCAN+rVV10 at 0 K. Any lower form of its own formula is ignored. These energies put the crystal 14 meV per atom above its competing phases of other formulas, which is within the functional's error, so it is taken as level with them, which narrows the chemical potentials' range or fixes them.", "p-type limit: 0.68 eV, counted from the valence-band top into the gap. With the Fermi level there, interstitial Y (3+) costs nothing. This is with chemical potentials, counted from the elements at 0 K, of −4.10 eV for Y, −0.08 eV for Te and −0.92 eV for Se, in equilibrium with solid Y₂Se₃ from the Materials Project, solid Y₂Te₃ from the Materials Project and solid YTe₃ from the Materials Project.", "In that growth, with the Fermi level at the valence-band top, the formation energies, in the order in which the donors would pin it, are −2.05 eV for interstitial Y (3+), −0.54 eV for interstitial Y (2+, spin 1/2), −0.25 eV for Y on Te (5+), 0.40 eV for Y on Se (5+), 0.44 eV for Y on Te (4+, spin 1/2), 0.87 eV for Y on Se (4+, spin 1/2), 0.69 eV for the Se vacancy (2+), 0.81 eV for the Te vacancy (2+), 1.94 eV for Y on Se (3+), 2.04 eV for Y on Te (3+), 1.30 eV for Te on Y (+), 3.24 eV for Y on Se (2+, spin 1/2), 3.47 eV for Y on Te (2+, spin 1/2), 3.71 eV for Se on Y (2+, spin 1/2), 1.94 eV for the Se vacancy (+, spin 1/2), 3.24 eV for Se on Y (+), 5.17 eV for Y on Te (+, spin 1) and 5.35 eV for Y on Se (+, spin 1). Where a defect costs more at a greater charge, by these energies it never takes that charge with the Fermi level in the gap. Interstitial Y (3+) has 4 Se at 3.00 Å and 2 Te at 3.08 Å.", "n-type limit: −0.57 eV, counted from the conduction-band bottom into the gap, and so inside the band. Only with the Fermi level there would the Y vacancy (3−) cost nothing. This is with chemical potentials, counted from the elements at 0 K, of −1.99 eV for Y, −1.48 eV for Te and −2.32 eV for Se, in equilibrium with solid Y₂Se₃ from the Materials Project, solid Y₂Te₃ from the Materials Project and solid Y₃Se₄ (structure by analogy). The limit depends on how stable solid Y₃Se₄ really is, for which only a predicted structure was used.", "In that growth, with the Fermi level at the conduction-band bottom, the formation energies, in the order in which the acceptors would pin it, are 1.70 eV for the Y vacancy (3−), 1.28 eV for interstitial Te (2−), 2.17 eV for interstitial Se (3−, spin 1/2), 1.66 eV for interstitial Se (2−), 4.02 eV for Se on Y (4−, spin 1/2), 3.06 eV for Te on Y (3−), 1.32 eV for interstitial Te (−, spin 1/2), 4.52 eV for Se on Y (3−), 3.31 eV for the Y vacancy (2−, spin 1/2), 1.75 eV for interstitial Se (−, spin 1/2), 4.03 eV for Te on Y (2−, spin 1/2), 5.50 eV for Se on Y (2−, spin 1/2), 4.42 eV for Y on Te (−), 5.25 eV for Te on Y (−) and 6.56 eV for Se on Y (−). Where a defect costs more at a greater charge, by these energies it never takes that charge with the Fermi level in the gap. Around the Y vacancy (3−), its 4 nearest Se (at first 2.84 Å away) move by up to 0.2 Å outwards, and its 2 nearest Te (at first 3.05 Å away) move by under 0.05 Å on average.", "Se on Y (3+), Te on Y (3+) and Te on Y (2+) are left out, since each doesn't hold that charge here, and takes electrons from the valence band or from distant atoms. The Se vacancy (2−), the Se vacancy (−), the Te vacancy (2−), the Te vacancy (−), Se on Y (5−), Te on Y (5−), Te on Y (4−), Y on Se (−), Y on Te (3−) and Y on Te (2−) are left out, since each doesn't hold that charge here, and gives electrons to the conduction band or to distant atoms. Whether a defect holds a charge was tested only in PBEsol or r²SCAN, so a state that is left out might be held with the Fermi level between r²SCAN's band edge and HSE06's. The n-type limit lies beyond r²SCAN's own band edge, so such a state could pin the Fermi level sooner. A hole or an electron in a wide orbital that is made of a band's own states is taken to move with that band's edge from r²SCAN to HSE06. The formation energies above include that change, which is 0.25 eV for Se on Y (2+, spin 1/2), 0.15 eV for Y on Se (+, spin 1), 0.25 eV for the Y vacancy (2−, spin 1/2) and 0.59 eV for Y on Te (−)."]}, "run_times": {"this_property": ["Our DFT code, r²SCAN single point, 2 runs (5 atoms): 6 s (64 k-points) and 6 s (240 k-points) on 4 vCPUs.", "Our DFT code, r²SCAN single point with band energies, 2 runs (5 atoms, 64 k-points): 5 s (bands at 9 k-points) and 10 s (bands at 78 k-points) on 4 vCPUs.", "Our DFT code, HSE06 single point with band energies (5 atoms, 72 k-points, bands at 5 k-points): 83 s on 16 vCPUs (Intel Xeon).", "Our DFT code, r²SCAN single point with band energies (5 atoms, 135 k-points, bands at 4 k-points): 10 s on 4 vCPUs (Intel Xeon).", "Our DFT code, r²SCAN DFPT Γ-point phonons, permittivity and Born charges with their ground state (5 atoms, 96 k-points, further k-points of its own for the field's response): 27 s on 16 vCPUs (Intel Xeon).", "pydefect, finite-size charge corrections, 121 runs: 2 to 3 s each on 4 vCPUs, summing to 5.3 min.", "Its runs, timed or not, include those on the perfect crystal, and any on an element, but not those behind its hull of competing phases."]}}